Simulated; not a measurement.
{"formula": "DyPS4", "space_group": "I4_1/acd", "property": "point defect", "of": {"defect": "F on S's site", "site": ["S", "32g", 0.0878, 0.1134, 0.0033]}, "method": {"name": "HSE06 supercell at one k-point, with the atoms held where r²SCAN left them after a search in PBEsol, and corrected for its size", "program": "VASP 6.6.1, with our DFT code for the band gap and the permittivities, and pydefect 0.10.1 for the correction"}, "notes": ["Charges from +1 to −1 were calculated, in a supercell of 48 atoms whose images lie 10.7 Å apart. There, at one mean-value k-point, away from Γ, VASP relaxed eleven defect structures with PBEsol, and then, with r²SCAN, the best at each charge that the defect held. A relaxation stops, often at its first step in the second functional, once it is predicted to gain under 4 meV more in the first or 8 meV in the second, and that gain is counted. One that runs out of steps may have up to 50 meV left. The size correction (after Kumagai and Oba) uses a static permittivity of 10.3 to 11.7 by axis. Of two sites it is on the one that is lowest at a charge of +1, by 0.28 eV in PBEsol. Its other charges were started only there, and on another site its levels may differ.", "Only the nearest neighbours are listed, so longer bonds may be left out.", "The remaining notes are on the crystal's structure and ground state.", "Dy is calculated as trivalent, with its 4f electrons held in the core, so their moment and levels are left out. Its PAW file is pslibrary's, regenerated with an added f projector that was set by agreement with VASP.", "The gap in r²SCAN is usually too narrow, but the 4f levels that are left out, above all Pr's and Tb's, can really lie inside a wide gap, and make the real one narrower still."], "caution": "Some of these results are doubtful; see the notes after them.", "structure": {"origin_choice": 2, "cell": {"a": 10.723, "c": 19.05}, "sites": [["Dy", "8a", 0, 0.25, 0.375], ["Dy", "8b", 0, 0.25, 0.125], ["P", "16e", 0.0376, 0, 0.25], ["S", "32g", 0.0661, 0.0042, 0.8394], ["S", "32g", 0.0878, 0.1134, 0.0033]], "relaxed_in": "r²SCAN", "starting_structure": "a measured one from the Crystallography Open Database"}, "values": {"host_band_gap_eV": 3.21, "stable_charges": [1, -1], "transition_levels": [{"charges": "+1/-1", "above_valence_band_eV": 1.81, "below_conduction_band_eV": 1.4}]}, "ground_state": {"method": "r²SCAN", "program": "our DFT code", "energy_above_hull_meV_per_atom": 0, "magnetic_order_without_4f_moments": "none"}, "notes_on_the_results": {"notes": ["VASP then ran HSE06 on three of the defect's structures and on the perfect cell, with the atoms held. Those are the states that were stable in r²SCAN or might become so, and the hybrid hasn't tested any other charge. The valence-band top is the perfect cell's highest level, moved by r²SCAN's step from its k-point to the true top, and the gap of 3.2 eV is HSE06's by our DFT code. The 4f electrons of Dy are held in the core, so any band edge, level or trapping that they would bring is left out.", "As the Fermi level rises through the gap, the defect's charge goes from +1 to −1. (+1/−1) lies 1.81 eV above the valence-band top and 1.40 eV below the conduction-band bottom. It takes more than one electron at once (negative U), and there the charge 0 lies 0.36 eV higher.", "Counting from the valence-band top, the study from r²SCAN's energies, in the same gap, has (+1/−1) at 1.70 eV.", "At a charge of +1, it has 1 P at 1.60 Å, where S had 1 P at 2.04 Å and 1 Dy at 2.90 Å (of which 1 Dy is now 3.65 Å away), and lies 0.8 Å off the site. At a charge of −1, it has 2 Dy at 2.26 Å and 1 P at 2.67 Å, where S had 1 P at 2.04 Å and 1 Dy at 2.90 Å, and lies 1.1 Å off the site.", "HSE06 often makes so wide a gap too narrow, by a few tenths of an eV or, in the widest, by over 2 eV, so levels may lie further from one edge or both than is given, and one just inside the true gap may be missed."], "on_the_method": {"known_error": "Twenty donors' levels were 0.13 eV from measured ones on average, but the eight deeper than 0.1 eV were 0.3 off and the worst 1.2."}}, "run_times": {"this_property": ["Our DFT code, r²SCAN single point (48 atoms, 16 k-points): 21 s on 4 vCPUs (Intel Xeon).", "Our DFT code, HSE06 single point with band energies (48 atoms, 2×2×2 k-mesh, bands at 2 k-points): 3.8 min on 32 vCPUs (AMD EPYC).", "Our DFT code, r²SCAN single point with band energies (48 atoms, 16 k-points, bands at 4 k-points): 16 s on 16 vCPUs (AMD EPYC).", "Our DFT code, r²SCAN DFPT Γ-point phonons, permittivity and Born charges with their ground state (48 atoms, 16 k-points, 16-point k-mesh for the field's response in a reduced basis): 17 min on 32 vCPUs (AMD EPYC).", "pydefect, finite-size charge corrections, 12 runs: 2 to 3 s each on 4 vCPUs, summing to 25 s.", "Its runs, timed or not, include those on the perfect crystal, and the semilocal search for the defect's structures."]}}